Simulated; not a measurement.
{"formula": "ZrNiSn", "space_group": "F-43m", "property": "point defect", "of": {"defect": "Ni vacancy"}, "method": {"name": "HSE06 supercell at one k-point, with the atoms held where r²SCAN left them after a search in PBEsol, and corrected for its size", "program": "VASP 6.6.1, with our DFT code for the band gap and the permittivities, and pydefect 0.10.1 for the correction"}, "notes": ["Charges from +2 to −2 were calculated, in a supercell of 48 atoms whose images lie 10.6 Å apart. There, at one mean-value k-point, away from Γ, VASP relaxed ten defect structures with PBEsol, and then, with r²SCAN, the best at each charge that the defect held. A relaxation stops, often at its first step in the second functional, once it is predicted to gain under 4 meV more in the first or 8 meV in the second, and that gain is counted. One that runs out of steps may have up to 50 meV left. The size correction (after Kumagai and Oba) uses a static permittivity of 25.", "VASP then ran HSE06 on one of the defect's structures and on the perfect cell, with the atoms held. Those are the states that were stable in r²SCAN or might become so, and the hybrid hasn't tested any other charge. The valence-band top is the perfect cell's highest level, moved by r²SCAN's step from its k-point to the true top, and the gap of 0.6 eV is HSE06's by our DFT code. These values leave out spin–orbit coupling, which hardly changes the ground state's gap.", "The remaining notes are on the crystal's structure and ground state.", "In an intermetallic compound, boride, carbide or silicide of a transition metal, the gap in r²SCAN can be too wide as well as too narrow."], "caution": "The crystal's structure or ground state is in some doubt; see the notes after the results.", "values": {"host_band_gap_eV": 0.58, "stable_charges": [0], "transition_levels": []}, "structure": {"cell": {"a": 6.114}, "sites": [["Zr", "4a", 0, 0, 0], ["Ni", "4c", 0.25, 0.25, 0.25], ["Sn", "4b", 0.5, 0.5, 0.5]], "relaxed_in": "r²SCAN", "starting_structure": "a calculated one from the Materials Project"}, "ground_state": {"method": "r²SCAN", "program": "our DFT code", "energy_above_hull_meV_per_atom": 0, "magnetic_order": "none"}, "notes_on_the_results": {"notes": ["The defect is neutral at every Fermi level, with no level found in the gap. No positive state was found to be stable in the gap. No negative state was found to be stable in the gap.", "Counting from the valence-band top, the study from r²SCAN's energies, in the same gap, has no level in the gap.", "At a charge of 0, its 4 nearest Zr (at first 2.65 Å away) move about 0.1 Å inwards, and its 4 nearest Sn (at first 2.65 Å away) move by under 0.05 Å on average.", "The remaining notes are on the crystal's structure and ground state.", "Learned potentials relaxed some other structures of this formula and put them higher, and DFT didn't calculate them, so one may still be lower."], "on_the_method": {"known_error": "This sort of defect wasn't checked systematically, but donors' levels deeper than 0.1 eV were 0.3 eV from measured ones on average, and anion vacancies' 0.5 eV."}}, "run_times": {"this_property": ["Our DFT code, r²SCAN single point (3 atoms, 6×6×6 k-mesh): 6 s on 4 vCPUs (Intel Xeon Platinum 8259CL).", "Our DFT code, HSE06 single point with band energies (3 atoms, 7×7×7 k-mesh, bands at 2 k-points): 11 s on 16 vCPUs (AMD EPYC).", "Our DFT code, r²SCAN single point with band energies (3 atoms, 7×7×7 k-mesh, bands at 4 k-points): 3 s on 4 vCPUs (AMD EPYC 9R45).", "Our DFT code, r²SCAN DFPT Γ-point phonons, permittivity and Born charges with their ground state (3 atoms, 7×7×7 k-mesh, further k-points of its own for the field's response): 17 s on 4 vCPUs (Intel Xeon Platinum 8488C).", "pydefect, finite-size charge corrections, 8 runs: 2 to 3 s each on 4 vCPUs, summing to 18 s.", "Its runs, timed or not, include those on the perfect crystal, and the semilocal search for the defect's structures."]}}